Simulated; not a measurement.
{"formula": "CsCaTaS4", "space_group": "P2_1/m", "property": "Bader charges", "method": {"name": "r²SCAN+rVV10, with Bader's analysis of the density", "program": "our DFT code", "known_error": "In our tests on over 100 crystals, our DFT code's and VASP's mean charges of an element differed by 0.01 e in the median, and by about 0.3 e at most, in perchlorates, where our DFT code's match a calculation with all the electrons."}, "notes": ["A Bader charge is not an oxidation state: in a salt it's usually smaller, and in an alloy it also counts how the atoms share the space.", "Our own script averages the atoms' charges, and gives any maximum of the density on a bond between two like atoms of a non-metal or metalloid to those atoms.", "The values leave out spin–orbit coupling.", "The remaining notes are on the crystal's structure and ground state.", "The gap in r²SCAN+rVV10 is typically 20 to 30% too narrow, by our tests."], "values": {"mean_charges_e": {"Cs": 0.84, "Ca": 1.55, "Ta": 2.04, "S": -1.11}, "mean_basin_volumes_Å3": {"Cs": 38.9, "Ca": 14.1, "Ta": 14.0, "S": 34.6}}, "structure": {"cell": {"a": 6.703, "b": 6.925, "c": 9.421, "beta": 108.53}, "sites": [["Cs", "2e", 0.2353, 0.25, 0.4392], ["Ca", "2e", 0.2765, 0.25, 0.9538], ["Ta", "2e", 0.7198, 0.25, 0.8341], ["S", "2e", 0.9181, 0.25, 0.6784], ["S", "2e", 0.9328, 0.25, 0.0725], ["S", "4f", 0.5043, 0.0056, 0.2027]], "relaxed_in": "r²SCAN+rVV10", "starting_structure": "a calculated one from the Alexandria database"}, "ground_state": {"method": "r²SCAN+rVV10", "program": "our DFT code", "energy_above_hull_meV_per_atom": 41, "magnetic_order": "none"}, "run_times": {"this_property": ["Our DFT code, r²SCAN+rVV10 single point with Bader charges (14 atoms, 96 k-points): 11 s on 16 vCPUs (Intel Xeon)."]}}